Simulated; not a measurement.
{"step": "Cu(acac)2* → Cu(acac)* + acac*", "covered_by": "acac*, 3 in the cell, or 1.6 a nm²", "abbreviations": {"acac": "acetylacetonate, C5H7O2"}, "face": "θ-CuAl₂(001)", "about": "Part of a network of reactions for the thermal atomic layer deposition of CuAl2 on itself. The slab was cut from the crystal at rev-vdW-DF2's lattice (a = 6.044, c = 4.870 Å), and is 7.1 Å thick, with its lowest 55% of atoms held and Al outermost. In rev-vdW-DF2 it had the lowest surface energy of 29 endings of 9 low-index faces that aren't polar, each in its smallest cell, at chemical potentials midway between those of the film's equilibria with its two neighbouring solids. In rev-vdW-DF2's tests of this slab with Cl, CO and an adatom, a finer k-mesh than the energies' moved an energy of adsorption by up to 0.07 eV (5.8%), a wider cell (where the site was the same) by 0.02 eV (1.8%), and more held layers by 0.10 eV (8.0%), where the percentages are of those energies' mean size. The film is taken to be this form of the crystal, though it may grow in another, or be amorphous.", "method": "Plane-wave PAW DFT in our DFT code. rev-vdW-DF2 made the structures and vibrations, from starts that learned potentials proposed, and r²SCAN+rVV10, optB88-vdW and RPBE are single points on those structures. optB88-vdW is close kin to rev-vdW-DF2, so their agreement shows little. RPBE has no dispersion, so it binds large fragments too weakly, to the slab and to each other. A star marks what is adsorbed. Energies are electronic, with no zero-point energy unless they say so. PET-MAD ran with D3 dispersion. The slab is Al80Cu30, with its lowest 60 atoms held, in a cell of 1.83 nm² by 25 Å, with a dipole correction. Its k-mesh is 2×2 shifted for structures and 3×3 for energies, which are extrapolated from a Gaussian smearing of 0.2 eV. Each energy had a search for lower electronic states. rev-vdW-DF2's also tested for a magnet, and the other methods have spin only where it found one. In a bond or a structure the slab's atoms are marked (s) and the layer's (l), and z is from the slab's highest atom under the layer alone. Atoms count as bonded within 1.22 times the sum of their covalent radii plus 0.1 Å, and hollows of different stacking aren't told apart. Wavenumbers are with the slab held still, so by the reduced mass the stretch of a bond to one of its atoms is too low, by up to about half where that atom is much the lighter. The layer is held still too, so the stretch of a heavy atom's bond to one of its light atoms can be several times too low. The layer's copies are spectators, and whatever the equation names is added to them. Every structure has that same count, which stay whole on the slab but are arranged anew, and its energy is taken against the layer alone, as its own search arranged it, which needn't be the lowest way. What is added can squeeze the spectators into the rest of a small cell, which can cost more than on a wide face at this coverage. Only a metal atom that is added, bare or in a complex, may bond to spectators, and not if one of its ligands is their like. Any other bond to one counts as another species, and so as another step. Whether such a layer would form, or last at a process's temperature, isn't tested here. Each reactant and product is at its lowest found, in a cell of its own with the whole layer. But Cu(acac)2* was sought by landing the free molecule, so a lower form may lie behind a barrier. A path may pass through such a form, and the values still count from the given one.", "the_layer_alone_in_rev-vdW-DF2": {"copies_by_their_bonds": {"C to 1 Al; O to 2 Al (×2)": 2, "C to 1 Al; O to 1 Al; O to 2 Al": 1}, "it_rebuilds_the_face": "It moves atoms of the slab by up to about 0.9 Å."}, "search": "The learned potential PET-MAD began 32 scans, tried tops in 80 further arrangements of the spectators, and refined the lowest. Another search began from a low pose of Cu(acac)2* that DFT had relaxed. DFT tried only the lowest few paths, and a lower one may exist. Moves between sites, of the spectators too, are taken to be faster than the step.", "known_errors": ["Against 15 barriers of small molecules on Ru, Rh, Ir and NiAl, derived from measurements (three are those of functionals that match molecular beams, one of them RPBE), the mean absolute error was 0.41 eV (46% of the mean size) in rev-vdW-DF2, 0.50 (55%) in r²SCAN+rVV10, 0.35 (39%) in optB88-vdW and 0.16 (18%) in RPBE. On average rev-vdW-DF2 put the 7 from the gas 0.56 eV (77%) too low, the 5 splittings on the surface 0.29 eV (31%) too low and the 3 recombinations 0.28 eV (22%) too high. In rev-vdW-DF2, 29 differences between them of over 0.2 eV (0.87 on average) were 58% off, and 86% had the right sign. So rev-vdW-DF2 missed our pass mark (0.2 eV and 25%, with differences under 50% off and 85% right in sign). RPBE met it. Trends between faces are barely tested. No measured case had a halogen, a precursor or a large ligand, or was on Mo or a silicide.", "In all 26 whole reactions that were checked against tabulated enthalpies (of metal halides, carbonyls and RuO₄), all four methods put the way from the gaseous precursor to the film too far uphill, by a mean 1.6 to 1.9 eV a molecule (47% to 57% of the mean size). Their spread doesn't show this error, and how it's shared among the steps is unknown.", "That check is of clean faces. Among spectators only two values were checked, water's binding among O on Ru and CO's barrier to burning among O on Rh (with 0.44 of a layer, against the measured 0.5), and the mean absolute error was 0.18 eV (20% of the mean size) in rev-vdW-DF2, 0.33 (37%) in r²SCAN+rVV10, 0.18 (21%) in optB88-vdW and 0.27 (30%) in RPBE. These are too few for a pass.", "A lower arrangement may exist. A fragment that is no step's reactant has seldom had such a start.", "Of 161 random states and tops on covered faces, a search twice as long from another seed found one lower by over 0.1 eV for 29 (18%), by 1.12 eV at most, and only a higher one for 25. It found one for 1 of the 2 that had none.", "In 14 random cases with no spin in the narrower cells, VASP's r²SCAN+rVV10 gave the saddles' heights over their two ends within 0.008 eV of this program's on average (1.0% of their mean size), and 0.04 eV at worst."], "outcome": "The top is a saddle that was converged on DFT's forces, with a negative curvature along its mode. DFT relaxations from its two sides gave the structures before and after it. Those could stop at 0.05 eV/Å, so either may be a shelf and no true minimum. The saddle's mode hardly changes the reacting Cu–O distance, so it's mainly another motion, such as a turn, a slide or an approach to the slab.", "top_above_the_reactants_eV": {"covered": {"rev-vdW-DF2": 0.22, "r²SCAN+rVV10": 0.3, "optB88-vdW": 0.15, "RPBE": -0.05, "range": "0.35 eV, 194% of their mean size (0.15 eV without RPBE)"}, "clean": {"rev-vdW-DF2": 0.43, "r²SCAN+rVV10": 0.55, "optB88-vdW": 0.45, "RPBE": 0.27}}, "top_above_the_free_molecule_eV": {"covered": {"rev-vdW-DF2": -3.89, "r²SCAN+rVV10": -3.89, "optB88-vdW": -4.37, "RPBE": -0.75, "range": "3.62 eV, 112% of their mean size (0.48 eV without RPBE)", "signs": "agree"}, "clean": {"rev-vdW-DF2": -4.19, "r²SCAN+rVV10": -4.18, "optB88-vdW": -4.51, "RPBE": -1.93}}, "rise_of_the_top_from_the_clean_face_eV": {"rev-vdW-DF2": 0.3, "r²SCAN+rVV10": 0.3, "optB88-vdW": 0.14, "RPBE": 1.18, "range": "1.04 eV, 217% of their mean size (0.16 eV without RPBE)", "signs": "agree"}, "entrance": "PET-MAD pressed the molecule through the layer onto the slab and lifted it off in several ways, and DFT relaxed only the highest point of the lowest one or two, with the height of its centre held and springs that keep its bonds from stretching far, which can raise it. A point whose layer then moved by over 0.8 Å is passed over, so the easiest way in may be lower. It lay 4.2 Å from the slab, and at -0.28 eV against the free molecule in rev-vdW-DF2. So no clear barrier over the gas was seen, but the potential may hide one further in. The layer moved by up to 0.7 Å in that relaxation, so a point further in may lie higher.", "rates": {"about": "By transition-state theory, at kT/h over the highest in free energy of the top and the two sides, with no tunnelling, diffusion or count of equivalent paths. Where two fragments meet, a constant is per site, and is to be multiplied by both coverages. The adsorbate's atoms vibrate harmonically on a rigid slab, with imaginary modes and those under 50 cm⁻¹ raised to that, which understates the entropy of what is loosely bound. They leave out the layer's own vibrations and the entropy of its arrangements. The products apart have no energy here, so no rise to them is counted.", "°C": [200, 300, 400], "forward": {"rev-vdW-DF2_zero_point_change_to_the_top_eV": -0.01, "rev-vdW-DF2_prefactor_over_the_top_at_300_°C_per_s": "7.8e+12", "log10_rate_constant_per_s": {"rev-vdW-DF2": [10.7, 11.1, 11.4], "r²SCAN+rVV10": [9.9, 10.4, 10.8], "optB88-vdW": [11.4, 11.7, 11.9], "RPBE": [13.0, 13.1, 13.1], "range": [3.1, 2.7, 2.3], "range_without_RPBE": [1.5, 1.3, 1.1]}}, "from_the_gas": {"about": "Of an ideal gas that is trapped at every collision, and then either leaves or takes this step, on 15 sites a nm². It assumes a free way to where the path begins, which may be a ready hole in the layer, so the real chance may be orders of magnitude lower.", "collisions_per_site_and_s_at_10_Pa": [5000.0, 4500.0, 4200.0], "log10_chance_per_collision_if_the_way_in_is_free": {"rev-vdW-DF2": [0.0, 0.0, 0.0], "r²SCAN+rVV10": [0.0, 0.0, 0.0], "optB88-vdW": [0.0, 0.0, 0.0], "RPBE": [-0.7, -1.8, -2.6], "range": [0.7, 1.8, 2.6], "range_without_RPBE": [0.0, 0.0, 0.0]}}}, "in_rev-vdW-DF2": {"apart": {"Cu(acac)2*": "Cu to 4 Al and 1 Cu; C to 2 Al; O to 2 Al; C to 1 Al; O to 1 Al (×2)"}, "along_the_path": {"before": {"eV_against_the_top_on_the_structures_mesh": -0.29, "parting_Cu1–O21_Å": 2.19, "bonded": "Cu to 4 Al and 1 Cu; C to 2 Al; O to 2 Al; C to 1 Al; O to 1 Al (×2)"}, "top": {"eV_against_the_top_on_the_structures_mesh": 0.0, "parting_Cu1–O21_Å": 2.96, "bonded": "Cu to 4 Al and 1 Cu; C to 2 Al; O to 2 Al; C to 1 Al; O to 1 Al (×2)"}, "after": {"eV_against_the_top_on_the_structures_mesh": -0.01, "parting_Cu1–O21_Å": 3.06, "bonded": "Cu to 4 Al and 1 Cu; C to 2 Al; O to 2 Al; C to 1 Al; O to 1 Al (×2)"}}, "at_the_top": {"bonds_to_the_slab_Å": {"Cu1–Cu(s)": [2.35], "Cu1–Al(s)": [2.45, 2.46, 2.76, 2.9], "C6–Al(s)": [2.09, 2.42], "O7–Al(s)": [1.81, 1.91], "C8–Al(s)": [2.1], "O21–Al(s)": [1.84], "O29–Al(s)": [1.83]}, "own_bonds_Å": {"C2–C6": 1.52, "C6–O7": 1.52, "C6–C8": 1.54, "C8–C10": 1.46, "C10–C11": 1.51, "Cu1–O15": 2.01, "C10–O15": 1.27, "C16–C20": 1.5, "C20–O21": 1.29, "C20–C22": 1.41, "C22–C24": 1.4, "C24–C25": 1.5, "C24–O29": 1.29}, "bader_charge_e": -3.84, "bader_charges_e": {"Cu1": -0.38, "C2": 0.03, "C6": -0.19, "O7": -1.43, "C8": -0.49, "C10": 0.83, "C11": -0.01, "O15": -1.15, "C16": 0.02, "C20": 0.75, "O21": -1.33, "C22": -0.04, "C24": 0.75, "C25": 0.01, "O29": -1.35}, "work_function_eV": {"the_layer_alone": 3.51, "with_it": 3.03}, "wavenumbers_cm-1": "59 60 62 77 85 94 111 112 127 135 143 153 156 159 169 171 181 185 203 238 255 261 268 302 335 366 411 418 463 504 511 519 562 594 617 631 693 727 782 791 905 911 923 935 980 989 998 1001 1007 1012 1017 1072 1107 1175 1197 1239 1301 1328 1336 1339 1342 1376 1401 1403 1412 1418 1423 1424 1434 1435 1479 1493 1510 2883 2896 2917 2935 2954 2957 2972 2979 2989 3002 3036 3036 3046 3089", "to_the_nearest_spectators_Å": ["H4–H(l) 2.34", "O21–O(l) 3.09", "Cu1–O(l) 3.22"], "structure_Å": "Cu1 0.00 0.00 0.35; C2 -2.03 4.16 2.32; H3 -2.87 4.18 3.04; H4 -1.77 5.20 2.08; H5 -1.16 3.68 2.82; C6 -2.43 3.39 1.07; O7 -1.22 3.39 0.16; C8 -2.71 1.89 1.28; H9 -3.79 1.75 1.45; C10 -1.97 1.07 2.24; C11 -2.71 0.60 3.47; H12 -3.11 1.46 4.03; H13 -2.05 0.00 4.12; H14 -3.57 -0.02 3.15; O15 -0.78 0.66 2.09; C16 3.23 -0.58 3.83; H17 3.83 -1.43 3.46; H18 2.30 -1.00 4.25; H19 3.77 -0.06 4.64; C20 2.87 0.34 2.70; O21 2.68 -0.25 1.57; C22 2.72 1.72 2.97; H23 3.06 2.03 3.96; C24 2.12 2.72 2.20; C25 2.14 4.15 2.66; H26 1.11 4.56 2.65; H27 2.71 4.75 1.93; H28 2.58 4.27 3.65; O29 1.51 2.50 1.08; Cu(s) -0.04 0.64 -1.91; Al(s) -1.87 1.78 -0.64; Al(s) 0.88 -2.52 -0.78; Al(s) -1.64 -1.25 -0.99; Al(s) 2.37 -0.21 -0.24; Al(s) -3.91 4.22 -0.14; Al(s) -0.84 4.76 -0.96; Al(s) 1.54 2.38 -0.75; H(l) -3.18 6.84 2.96; O(l) 2.41 -3.11 0.44; O(l) -3.03 -1.09 0.30"}}, "notes": ["On the clean face, the Cu–O distance is already 2.24 Å in the minimum before the saddle, which is past what counts as a bond. ", "Where a top lies below the reactants or the products, the barrier is only the rise to the higher of those."], "doubts": ["Some of these results are doubtful; see the notes after them."], "notes_on_the_results": {"doubts": ["Cu(acac)2*, with the layer, moves an atom of the slab by about 0.96 Å, so it doesn't simply lie on the face as that was cut.", "In rev-vdW-DF2 1 of 6 starts of Cu(acac)2* didn't stay as they were. The lowest of those became Cu(acac)* + acac*, 0.69 eV below the given state, which may be short-lived.", "On PET-MAD 10 of 56 starts of Cu(acac)2* broke up, so it may split where it reaches the slab, as most of those starts put it in a ready hole in the layer. Its state is only the lowest that stayed whole.", "Cu(acac)2* on the clean face moves an atom of the slab by 0.89 Å, so it doesn't simply lie on the face as that was cut.", "On PET-MAD 29 of 64 starts of Cu(acac)2* on the clean face broke up, so it may split as it lands. Its state is only the lowest that stayed whole.", "On a rigid slab the saddle has no imaginary mode, so its lowest one is left out of the rates.", "The top, with the layer, moves an atom of the slab by about 1.32 Å, so it doesn't simply lie on the face as that was cut.", "The clean face's top moves an atom of the slab by 0.88 Å, so it doesn't simply lie on the face as that was cut."]}, "run_times": ["a search for a fragment's layers with the learned potential PET-MAD (250 atoms): 6,349 s on 16 vCPUs (AMD EPYC).", "anneals by molecular dynamics, and relaxations with a learned potential, and not DFT (152 atoms): 134 s on one shared H100.", "relaxations with a learned potential, and not DFT (152 atoms): 2 s on one shared H100.", "rev-vdW-DF2 relaxation of a slab in our DFT code, 5 runs (152 atoms): 220 to 752 s each on 16 vCPUs (AMD EPYC, Intel Xeon).", "rev-vdW-DF2 single point on a slab in our DFT code, with a search for lower electronic states, 4 runs (152 to 181 atoms): 108 to 527 s each on 16 vCPUs (AMD EPYC, Intel Xeon).", "a search for a fragment's poses with the learned potential PET-MAD (139 atoms): 1,261 s on 16 vCPUs (AMD EPYC).", "a search for a step's saddles with the learned potential PET-MAD, 3 runs (139 to 181 atoms): 2,091 to 5,989 s each on 16 vCPUs (AMD EPYC, Intel Xeon).", "a search for a fragment's poses among spectators with the learned potential PET-MAD (181 atoms): 2,366 s on 16 vCPUs (Intel Xeon).", "rev-vdW-DF2 search for a saddle and its ends in our DFT code, with the learned potential PET-MAD choosing the steps, 2 runs (181 atoms): 3,162 to 3,615 s each on 16 vCPUs (AMD EPYC, Intel Xeon).", "r²SCAN+rVV10 single point on a slab in our DFT code, with a search for lower electronic states, 2 runs (152 to 181 atoms): 207 to 263 s each on 16 vCPUs (AMD EPYC).", "optB88-vdW single point on a slab in our DFT code, with a search for lower electronic states, 2 runs (152 to 181 atoms): 90 to 170 s each on 16 vCPUs (AMD EPYC, Intel Xeon).", "RPBE single point on a slab in our DFT code, with a search for lower electronic states, 2 runs (152 to 181 atoms): 99 to 123 s each on 16 vCPUs (AMD EPYC).", "rev-vdW-DF2 force constants of an adsorbate by finite differences in our DFT code, 5 runs (181 atoms): 746 to 3,155 s each on 16 vCPUs (AMD EPYC, Intel Xeon)."]}